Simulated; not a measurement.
{"formula": "Na2AgUS4", "space_group": "P2/m", "property": "magnetic ordering temperature, exchange couplings and magnons", "method": {"name": "r²SCAN fit to collinear orders' energies, with a classical Monte Carlo", "program": "The DFT code and UppASD 6.0.2", "known_error": "Our tests had too few crystals with such spins to give its error."}, "notes": ["The couplings are from the energies of collinear orders, with the relaxed crystal held. 20 runs were made, in cells of up to 32 atoms. The k-meshes have 36 to 60 points.", "The Curie–Weiss temperature is much rougher than an ordering temperature, and can have the wrong sign where couplings compete.", "With the same couplings, quantum spins S would have mean-field and Curie–Weiss temperatures (S + 1)/S times as large as these classical ones.", "The remaining notes are on the crystal's structure and ground state.", "A partly filled 5f shell has several states in r²SCAN, and a calculation can end in one that is up to 0.1 eV per atom above the lowest, with another gap and another ranking of the magnetic orders.", "The ground state's moments on uranium are the spins alone, without the orbital moments that spin–orbit coupling brings. The real moments on uranium, and their order, may be quite different, or they may vanish.", "r²SCAN puts the filled 5f levels of uranium too high and the empty ones too low, so the real gap may be much wider than r²SCAN's.", "The ground state's two gaps alone don't show whether spin–orbit coupling has inverted the bands.", "With spin–orbit coupling a gap in r²SCAN is usually too narrow, unless the bands are inverted, so it needn't be nearer the real one than the gap without.", "r²SCAN can choose the wrong magnetic order, or give one to a crystal that really has none."], "caution": "Some of these results are doubtful; see the notes after them.", "structure": {"cell": {"a": 6.497, "b": 4.041, "c": 6.979, "beta": 107.93}, "sites": [["Na", "1a", 0, 0, 0], ["Na", "1e", 0.5, 0.5, 0], ["Ag", "1f", 0, 0.5, 0.5], ["U", "1g", 0.5, 0, 0.5], ["S", "2m", 0.2648, 0, 0.7316], ["S", "2n", 0.2681, 0.5, 0.2761]], "relaxed_in": "r²SCAN", "starting_structure": "a calculated one from the Alexandria database"}, "values": {"neel_temperature_K": null}, "ground_state": {"method": "r²SCAN", "program": "dft", "energy_above_hull_meV_per_atom": 29, "magnetic_order": "antiferromagnetic"}, "notes_on_the_results": {"notes": ["Those differ slightly, which adds to the error of any difference between the runs, and can by itself fail a check.", "Because of the f moments of U, none of the figures below is given as a value.", "They are fitted to E = −Σ J e·e over pairs of unit vectors, so a positive J favours parallel spins. There are 7 couplings, out to 8.1 Å, which take in those of longer bonds. Of the couplings, 1 is too small to tell from none, and taken as none. The fit misses the energies by 0.06 meV per spin, where those energies span 2.4 meV per spin. So large a misfit could hide weak couplings that matter, so the results are rough. The spins are U 1.0 μB, by the orders' net moments. Spin–orbit coupling is left out, and the functional describes the f moments of U badly, so what follows may be far from the truth.", "The chief couplings in meV, each with the first atom's number of such neighbours and how their spins lie: U–U −0.60 (2 at 4.04 Å, opposed), +0.23 (2 at 6.50 Å, parallel), +0.09 (2 at 6.98 Å, parallel), −0.14 (4 at 7.65 Å, opposed), −0.15 (4 at 8.06 Å, opposed), −0.25 (2 at 8.08 Å, parallel).", "All of one atom's couplings add up to: U +2.51 meV. In such a sum each counts as positive where it favours this order. In the model, parallel spins lie 2.4 meV per spin above this order, with the structure held.", "In the model this order is stable against every small turn, so no spiral, canting or other order lies lower.", "In a classical Monte Carlo (UppASD) it orders at 6.8 K, against 9.7 K in mean field. The Curie–Weiss temperature is −8.5 K for these classical spins.", "Magnons, by UppASD's linear spin-wave theory without anisotropy: their band is 7.3 meV wide, and long waves travel at 3.4 km/s in the fastest direction and 1.2 in the slowest."]}, "run_times": {"this_property": ["r²SCAN single point, 18 runs (spin-polarised): from 10 s (16 atoms, 60 k-points) to 48 s (32 atoms, 36 k-points) on 16 vCPUs, summing to 6.6 min.", "r²SCAN single point, 2 runs (16 atoms, 60 k-points, spin-polarised): 14 to 29 s each on 16 vCPUs (Intel Xeon).", "UppASD, classical Heisenberg Monte Carlo temperature scan with the model's ground state and spin waves (2 spins and 16 couplings per cell, supercells of some thousands of spins): 16 s on 16 vCPUs (AMD EPYC).", "Together these used 2.0 vCPU-hours."]}}